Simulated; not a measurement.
{"formula": "Ba3Fe2NpO9", "space_group": "P-3m1", "property": "altermagnetism and spin splitting", "method": {"name": "r²SCAN+U (U = 2.5 eV on Fe and 1 eV on Np)", "program": "dft", "known_error": "Its classing of a given order agreed with a second analysis for all 137 antiferromagnets in our tests, so it is as sure as the calculated order and structure."}, "notes": ["In the calculated order, spins are opposed in all of the Fe–Fe pairs at 3.94 Å and in none of the Fe–Np pairs at 4.21 Å. The real crystal's pattern can be another.", "The values leave out spin–orbit coupling.", "The remaining notes are on the crystal's structure and ground state.", "The moments on neptunium are the spins alone, without the orbital moment, which opposes the spin and is usually as large or larger. The real moments on neptunium, and their order, may be quite different, or they may vanish.", "In our tests on oxides, the gap in r²SCAN with a U missed measured ones by 0.5 eV on average, and was about as often too wide as too narrow.", "With spin–orbit coupling a gap in r²SCAN+U is usually too narrow, so it needn't be nearer the real one than the gap without.", "r²SCAN+U can choose the wrong magnetic order, or give one to a crystal that really has none."], "caution": "The crystal's structure or ground state is in some doubt; see the notes after the results.", "values": {"is_altermagnet": false, "largest_spin_moment_within_a_sphere_μB": 3.87}, "structure": {"cell": {"a": 5.801, "c": 7.171}, "sites": [["Ba", "1a", 0, 0, 0], ["Ba", "2d", "1/3", "2/3", 0.3182], ["Fe", "2d", "1/3", "2/3", 0.8551], ["Np", "1b", 0, 0, 0.5], ["O", "3e", 0.5, 0, 0], ["O", "6i", 0.1674, 0.8326, 0.6676]], "relaxed_in": "r²SCAN+U (U = 2.5 eV on Fe and 1 eV on Np)", "starting_structure": "a calculated one from the Alexandria database"}, "ground_state": {"method": "r²SCAN+U", "program": "dft", "energy_above_hull_meV_per_atom": 0, "magnetic_order": "antiferromagnetic"}, "notes_on_the_results": {"notes": ["It isn't an altermagnet, since a translation takes one spin's atoms to the other's, which makes the two spins' bands the same at every k-point. None of the orders that were searched is one.", "The remaining notes are on the crystal's structure and ground state.", "The ground state's band edges weren't searched for again with spin–orbit coupling, so its gap with that may be too wide."]}}